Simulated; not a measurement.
{"formula": "Cs2TlZrOF5", "space_group": "I4mm", "property": "relaxed structure and formation energy", "method": {"name": "r²SCAN", "program": "our DFT code", "known_error": "On oxides and halides in our tests, it missed measured formation enthalpies by 0.07 eV per atom and volumes by 1% on average. Its competing phases and elements may have used any of our builds. Put on one zero, their energies agreed within 0.13 meV per atom in nine of ten, but about one magnetic run in fifty ended in another state."}, "notes": ["A learned potential took the relaxation's first steps, and DFT finished it. No distortion of lower symmetry was looked for, except any that an order of spins or orbitals brings, so the crystal may be unstable against one.", "The values with spin–orbit coupling rest on a further run, with no atom moved. All the others leave it out. In our tests on six compounds, our DFT code and VASP differed by 0.01 eV per atom on average in the coupling's effect on the formation energy.", "The hull is built from a list of measured and predicted phases of these elements, in the same method. Most of those were relaxed by a learned potential and then loosely by DFT, which in a few left the potential's cell as it was.", "In our tests the cohesive energies of 22 transition metals missed by 0.4 eV per atom on average, and a compound carries its elements' errors in proportion.", "Without spin–orbit coupling, which lowers free atoms of Tl, Pb, Bi and Po, the cohesive energy is too high.", "A label such as F1 counts that element's sites, in the structure's order.", "Our list of phases has no other structure of this formula, so none was compared.", "The relaxed crystal is itself among the listed phases, one from the Materials Project.", "The gap of a halide in r²SCAN is typically 25 to 35% too narrow, by our tests.", "With spin–orbit coupling a gap in r²SCAN is usually too narrow, so it needn't be nearer the real one than the gap without."], "values": {"formation_energy_eV_per_atom": -3.146, "energy_above_hull_meV_per_atom": 27, "cohesive_energy_eV_per_atom": 4.78, "band_gap_eV": 4.6, "gap_is_direct": false, "least_direct_gap_eV": 4.75, "density_g_per_cm3": 5.22, "volume_Å3_per_atom": 21.37, "magnetic_order": "none", "formation_energy_with_spin_orbit_eV_per_atom": -3.128, "band_gap_with_spin_orbit_eV": 4.33, "least_direct_gap_with_spin_orbit_eV": 4.4, "dimensions_of_bonding": 3, "is_polar": true, "nearest_neighbours_Å": {"Zr–O": 1.89, "Zr–F": 2.06, "Tl–O": 2.51, "Cs–F": 3.31}, "neighbours": {"Cs": "10 F (4 at 3.31, 2 at 3.38 and 4 at 3.42 Å) and 2 O at 3.38 Å [CsF₁₀O₂ cuboctahedron]", "Tl": "1 O at 2.51 Å and 5 F (4 at 2.71 and 1 at 2.90 Å) [TlOF₅ octahedron, uneven bonds]", "Zr": "1 O at 1.89 Å and 5 F (4 at 2.06 and 1 at 2.15 Å) [ZrOF₅ octahedron, angles 84 to 96°]", "O": "1 Zr at 1.89 Å, 1 Tl at 2.51 Å (Zr–O–Tl 180°) and 4 Cs at 3.38 Å", "F1": "1 Zr at 2.15 Å, 1 Tl at 2.90 Å (Zr–F–Tl 180°) and 4 Cs at 3.38 Å", "F2": "1 Zr at 2.06 Å, 1 Tl at 2.71 Å (Zr–F–Tl 176°) and 4 Cs (2 at 3.31 and 2 at 3.42 Å)"}, "lowest_mixture_of_other_formulas": [{"formula": "Cs2ZrF6", "space_group": "P-3m1", "share_of_atoms": 0.45, "formation_energy_eV_per_atom": -3.694, "structure_is_from": "the Materials Project"}, {"formula": "Cs3TlF4", "space_group": "R3m", "share_of_atoms": 0.267, "formation_energy_eV_per_atom": -2.619, "structure_is_by_analogy": true}, {"formula": "ZrO2", "space_group": "P2_1/c", "share_of_atoms": 0.15, "formation_energy_eV_per_atom": -3.742, "structure_is_from": "the Materials Project"}, {"formula": "TlF", "space_group": "Pbcm", "share_of_atoms": 0.133, "formation_energy_eV_per_atom": -1.882, "structure_is_from": "the Materials Project"}], "energy_above_that_mixture_meV_per_atom": 27}, "structure": {"cell": {"a": 6.73, "c": 9.439}, "sites": [["Cs", "4b", 0, 0.5, 0], ["Tl", "2a", 0, 0, 0.231], ["Zr", "2a", 0, 0, 0.7653], ["O", "2a", 0, 0, 0.9657], ["F", "2a", 0, 0, 0.5378], ["F", "8c", 0.2155, 0.2155, 0.7417]], "relaxed_in": "r²SCAN", "before_relaxation": {"source": "a calculated one from the Materials Project", "space_group": "I4mm", "cell": {"a": 6.859, "c": 9.588}, "sites": [["Cs", "4b", 0, 0.5, 0], ["Tl", "2a", 0, 0, 0.2353], ["Zr", "2a", 0, 0, 0.7673], ["O", "2a", 0, 0, 0.9672], ["F", "2a", 0, 0, 0.5387], ["F", "8c", 0.2149, 0.2149, 0.7437]]}}, "notes_on_the_results": {"notes": ["Through its 1 O and 5 F, Tl shares corners with 6 Zr. Through its 1 O and 5 F, Zr shares corners with 6 Tl. That count leaves out Cs.", "The formation energy is relative to bcc Cs, hcp Tl, ω-Zr (lower in r²SCAN than its usual form), O₂ molecules and F₂ molecules.", "No moments survive from a start with parallel spins.", "The band gap is indirect, from the zone-boundary point k = (0.5, 0, 0.5) to a point near k = (0.25, 0.25, 0). The least direct gap lies at the zone-boundary point k = (0.5, 0, 0.5). Here k is in the reciprocal axes of the conventional cell."]}, "run_times": {"relaxation_and_ground_state": ["Our DFT code, r²SCAN single point, 3 runs (10 atoms): from 6 s (3×3×3 k-mesh) to 10 s (75 k-points, spin-polarised) on 4 vCPUs, summing to 23 s.", "Our DFT code, r²SCAN relaxation (10 atoms, 75 k-points, 5 steps): 15 s on 4 vCPUs (AMD EPYC).", "Our DFT code, r²SCAN single point with band energies, 2 runs (10 atoms, 75 k-points): 7 s (bands at 36 k-points) and 9 s (bands at 18 k-points) on 4 vCPUs (AMD EPYC).", "Our DFT code, r²SCAN+SOC single point with band energies (10 atoms, 3×3×3 k-mesh, bands at 11 k-points): 11 s on 4 vCPUs (AMD EPYC).", "Our DFT code, r²SCAN+SOC single point with band energies (10 atoms, 3×3×3 k-mesh, with a search for the band edges over many further k-points): 6 s on 16 vCPUs (Intel Xeon).", "Together these used 5.9 vCPU-minutes."]}}